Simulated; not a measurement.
{"formula": "Ti2Pd2InGa", "space_group": "P-6m2", "property": "magnetic moments under pressure", "method": {"name": "r²SCAN, from cells of slightly less and more volume with the shape and atoms relaxed, at 0 K", "program": "dft", "known_error": "In our tests of r²SCAN on three strongly magnetic metals, the net moment's fall with pressure was within 12% of the measured one in two of them, but three times too small in YFe₂, and in 29 crystals whose d ln m/d ln V was 1 or more, another meta-GGA found no magnetic order in half, and typically differed by a factor of two in the rest."}, "caution": "The crystal's structure or ground state is in some doubt; see the notes after the results.", "values": {"log_moment_slope_with_log_volume": 2.83, "hydrostatic_bulk_modulus_GPa": 134}, "structure": {"cell": {"a": 4.501, "c": 5.595}, "sites": [["Ti", "2g", 0, 0, 0.2368], ["Pd", "1c", "1/3", "2/3", 0], ["Pd", "1f", "2/3", "1/3", 0.5], ["In", "1d", "1/3", "2/3", 0.5], ["Ga", "1e", "2/3", "1/3", 0]], "relaxed_in": "r²SCAN", "starting_structure": "a calculated one from the Open Quantum Materials Database"}, "ground_state": {"method": "r²SCAN", "program": "dft", "energy_above_hull_meV_per_atom": 39, "magnetic_order": "antiferromagnetic"}, "notes_on_the_results": {"notes": ["With 2% less and more volume (steps of 0.02 in ln V), and the shape and atoms relaxed, in the same magnetic order, the pressure changes by +2.81 and −2.57 GPa, which is a bulk modulus of 134 GPa. Each 1% of volume changes a by 0.25% and c by 0.50%.", "The integral of the spin density's size, which is 0.26 μB per atom, changes by −5.72% when squeezed and by +5.60% when stretched, so d ln m/d ln V is 2.83.", "The remaining notes are on the crystal's structure and ground state.", "Only some starts reach its moments, and DFT often gives such a metal moments that the real one lacks, so this one's may not be real."]}, "run_times": {"this_property": ["r²SCAN relaxation in a fixed cell, 6 runs (12 atoms, 540 k-points, spin-polarised): from 65 s (1 step) to 2.6 min (4 steps) on 16 vCPUs (Intel Xeon), summing to 9.7 min."]}}